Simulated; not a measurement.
{"material": "amorphous Nb₀.₉Ga₀.₁O₂.₄ on monolayer WS₂", "family": "amorphous insulators on monolayer channels", "design": {"channel": "WS2", "host": "Nb", "guest": "Ga", "share": 0.1, "nitrogen": 0}, "what": "one periodic stack of amorphous Nb₀.₉Ga₀.₁O₂.₄ and monolayer WS₂, with two interfaces", "formula": "Ga3Nb29W12H8O81S24", "method": "A stack is periodic, with one perfect trigonal prismatic sheet of 12 formula units between the two faces of a film of the insulator. The film was melted and quenched alone by the learned potential PET-MAD, with every mass set to 25 u, and four hydrogens on each face, which extra anions balance (two H₂O in an oxide). Restraints kept it within 21 Å, the anions apart, and each hydrogen on an anion near its face. That potential, with D3's dispersion, laid the sheet on the film and set the stack's height. Then r²SCAN+rVV10 relaxed its atoms for up to about eight steps at Γ, and r²SCAN at one other k-point lined up the sheet and the film's middle by the potentials at their atoms. The insulator's edges are medians over 6 cells of the glass alone, which PET-MAD quenched and r²SCAN relaxed. They are from PBE0 with 1/ε∞ of exact exchange, in one snapshot of PET-MAD's zero-point and 300 K vibrations. The sheet is cut from the 2H crystal, as r²SCAN+rVV10 relaxes that. Its edges are the free sheet's in HSE06, each moved as spin–orbit coupling moves r²SCAN's. The code is our DFT code, but for the crystal, the spin–orbit shifts and the glass's ε∞, which are VASP's.", "check_against_measurements": {"summary": "This method failed its check, against 20 barriers for holes by photoemission on MoS₂ and WS₂ of one or more layers. A change of insulator was 1.31 eV off (root mean square), where 0.5 was allowed and predicting no change gives 1.28. The values were 1.0 eV off, and the worst, one each of TiO₂ and ZnO, 2.5 eV. Three changes of channel on silica were 0.95 eV off, against 0.57. Six conduction edges by internal photoemission were from 0.4 eV too low to 1.4 eV too high. These figures are from before hydrogen was tethered to the anions in the melt. The channel's gap, which the barrier for electrons subtracts, is unchecked, as are the density, the permittivity and the bonds.", "properties": {}}, "caveats": ["The barriers rest on the dipoles of the film's faces, which the potential and the assumed amount of hydrogen set, and the standard errors leave that out. The potential feels no long-range field, and nothing keeps a film unpolarised. So a stack's barriers are for the film's middle, between faces whose own can differ by 2 eV. An insulator that is grown on a sheet may meet it quite differently, and its screening of the sheet's gap isn't included.", "A stack has a gap if r²SCAN gives it over 0.3 eV at its one k-point. The others are averaged in, and the mean is unsound if they are the majority.", "By our own rule, a cell is partly crystallised if its cations' strongest Bragg peak is over half a perfect crystal's. Glassy ones have 0.15 to 0.4 of it, and some lie between.", "The hybrid's gaps of these glasses can miss those of real films by about 2 eV either way. Silica's is 9.9 eV against a measured 8.9 (Afanas'ev and Stesmans, 2000).", "The quick quench leaves defects in some films, such as molecules of water, or silicon with under four anions."], "this_stack": {"electron_barrier_ev": 0.285, "hole_barrier_ev": 3.033, "r2scan_gap_at_one_k_point_ev": 1.749}, "mean_of_all_stacks": {"electron_barrier_ev": -0.02, "hole_barrier_ev": 3.338, "percent_with_a_gap": 100.0}, "partly_crystallised": false, "strongest_bragg_peak_of_the_cations": 0.333, "closest_pair_across_without_hydrogen": {"atoms": "S–O", "angstrom": 2.82}, "hydrogens_on_no_anion": 0, "oxygens_with_two_or_more_hydrogens": 3, "quench_ps": 15.0, "structure_from_learned_potential": {"lattice_angstrom": [[10.97, 0.0, 0.0], [-5.485, 9.5, 0.0], [0.0, 0.0, 23.699]], "sites_fractional": [["W", 0.1646, 0.672, 0.0634], ["S", 0.8299, 0.3379, 0.998], ["S", 0.8312, 0.3398, 0.13], ["W", 0.3306, 0.0052, 0.0644], ["S", 0.9975, 0.6725, 0.9977], ["S", 0.9986, 0.6714, 0.1289], ["W", 0.1628, 0.1706, 0.0645], ["S", 0.8302, 0.8384, 0.9979], ["S", 0.8291, 0.8379, 0.1289], ["W", 0.3302, 0.5047, 0.0641], ["S", 0.9975, 0.1711, 0.9982], ["S", 0.9966, 0.172, 0.1299], ["W", 0.4969, 0.8382, 0.0645], ["S", 0.1645, 0.5048, 0.9978], ["S", 0.1639, 0.5057, 0.1294], ["W", 0.4983, 0.3381, 0.0639], ["S", 0.163, 0.0049, 0.9991], ["S", 0.163, 0.0043, 0.1305], ["W", 0.6635, 0.6709, 0.0637], ["S", 0.3303, 0.3374, 0.9985], ["S", 0.3309, 0.3381, 0.1292], ["W", 0.8302, 0.0051, 0.0639], ["S", 0.496, 0.6704, 0.9988], ["S", 0.4975, 0.6713, 0.1301], ["W", 0.6638, 0.1722, 0.0645], ["S", 0.3319, 0.8394, 0.9983], ["S", 0.3299, 0.8382, 0.13], ["W", 0.8309, 0.505, 0.0637], ["S", 0.4969, 0.171, 0.9983], ["S", 0.4972, 0.1724, 0.1303], ["W", 0.9966, 0.838, 0.0642], ["S", 0.6639, 0.5048, 0.9976], ["S", 0.6645, 0.5053, 0.1295], ["W", 0.9969, 0.3382, 0.0638], ["S", 0.6633, 0.0056, 0.9989], ["S", 0.664, 0.005, 0.1303], ["O", 0.8695, 0.7644, 0.5585], ["O", 0.7251, 0.7965, 0.2987], ["O", 0.1907, 0.6486, 0.7481], ["O", 0.7404, 0.6006, 0.6631], ["O", 0.9395, 0.4489, 0.3082], ["O", 0.7605, 0.9312, 0.7917], ["Nb", 0.4718, 0.8657, 0.6029], ["O", 0.467, 0.7698, 0.7947], ["O", 0.8799, 0.8942, 0.68], ["O", 0.1819, 0.1038, 0.3611], ["O", 0.9061, 0.9971, 0.3655], ["O", 0.1029, 0.96, 0.8029], ["Nb", 0.8809, 0.1302, 0.7852], ["O", 0.0183, 0.1068, 0.7454], ["O", 0.5484, 0.5315, 0.5988], ["O", 0.9316, 0.7411, 0.7529], ["O", 0.9471, 0.8415, 0.4448], ["O", 0.6739, 0.6075, 0.502], ["O", 0.4661, 0.0243, 0.5728], ["O", 0.7787, 0.1004, 0.7036], ["Nb", 0.4676, 0.4277, 0.7898], ["O", 0.7355, 0.1914, 0.7966], ["O", 0.5932, 0.6305, 0.7496], ["O", 0.6586, 0.1531, 0.4943], ["Nb", 0.084, 0.4743, 0.3704], ["O", 0.0888, 0.3053, 0.3459], ["Nb", 0.5441, 0.201, 0.5377], ["O", 0.0725, 0.4029, 0.665], ["O", 0.4056, 0.4925, 0.4785], ["Nb", 0.09, 0.7771, 0.5715], ["Nb", 0.8984, 0.7906, 0.2845], ["O", 0.5057, 0.0008, 0.4101], ["Ga", 0.3628, 0.8164, 0.748], ["O", 0.4286, 0.8722, 0.6773], ["Nb", 0.8043, 0.4665, 0.3468], ["Nb", 0.2677, 0.0241, 0.3146], ["O", 0.2533, 0.7817, 0.5879], ["Nb", 0.6141, 0.7555, 0.8213], ["Nb", 0.4934, 0.3386, 0.3101], ["Nb", 0.7043, 0.3002, 0.745], ["Nb", 0.0663, 0.3236, 0.5957], ["O", 0.1502, 0.1694, 0.4678], ["O", 0.3248, 0.7407, 0.4541], ["O", 0.6389, 0.3973, 0.7852], ["Nb", 0.2463, 0.1641, 0.5326], ["O", 0.7087, 0.9207, 0.4483], ["Nb", 0.0598, 0.1561, 0.3939], ["O", 0.9649, 0.5406, 0.4083], ["O", 0.6674, 0.4398, 0.417], ["Nb", 0.5573, 0.5183, 0.4271], ["O", 0.6087, 0.7925, 0.6497], ["O", 0.6211, 0.8266, 0.8952], ["O", 0.6447, 0.2855, 0.2953], ["O", 0.6788, 0.9984, 0.5862], ["O", 0.4083, 0.2205, 0.593], ["O", 0.2945, 0.9938, 0.8968], ["Nb", 0.5268, 0.5979, 0.6713], ["O", 0.073, 0.8175, 0.6636], ["O", 0.4297, 0.4216, 0.3664], ["Nb", 0.8053, 0.1079, 0.4998], ["O", 0.5627, 0.2061, 0.6927], ["O", 0.9355, 0.9977, 0.2454], ["O", 0.347, 0.5621, 0.6787], ["O", 0.3971, 0.9565, 0.3102], ["O", 0.154, 0.9821, 0.557], ["O", 0.8736, 0.9867, 0.5273], ["O", 0.2985, 0.4394, 0.7789], ["O", 0.3503, 0.1866, 0.2642], ["O", 0.3713, 0.9675, 0.7819], ["O", 0.4542, 0.3897, 0.704], ["O", 0.4466, 0.1844, 0.3622], ["O", 0.2344, 0.0833, 0.6982], ["O", 0.8732, 0.4545, 0.7143], ["Nb", 0.7334, 0.5711, 0.5777], ["O", 0.6952, 0.0369, 0.3241], ["O", 0.9721, 0.1324, 0.623], ["O", 0.2158, 0.2907, 0.5755], ["O", 0.9091, 0.2677, 0.5494], ["O", 0.8561, 0.6861, 0.2259], ["Nb", 0.1723, 0.4729, 0.7362], ["O", 0.0741, 0.7273, 0.4974], ["Nb", 0.2908, 0.0441, 0.8278], ["O", 0.4481, 0.7231, 0.5501], ["O", 0.813, 0.7518, 0.8493], ["O", 0.3753, 0.2464, 0.8232], ["Ga", 0.4062, 0.2187, 0.6705], ["O", 0.6728, 0.5128, 0.3078], ["O", 0.2235, 0.6363, 0.3427], ["Nb", 0.7956, 0.9937, 0.6491], ["O", 0.7597, 0.2816, 0.3873], ["O", 0.448, 0.4614, 0.2485], ["Nb", 0.3578, 0.8263, 0.3836], ["O", 0.1719, 0.5026, 0.5539], ["Nb", 0.0534, 0.9556, 0.7232], ["O", 0.4926, 0.7735, 0.3566], ["O", 0.5306, 0.5559, 0.8491], ["O", 0.6749, 0.7043, 0.4071], ["O", 0.9332, 0.5972, 0.6038], ["O", 0.9365, 0.1396, 0.8622], ["Nb", 0.6091, 0.1389, 0.3525], ["O", 0.4147, 0.2042, 0.4874], ["Nb", 0.3062, 0.5846, 0.499], ["O", 0.0165, 0.3412, 0.7761], ["O", 0.165, 0.4724, 0.4396], ["O", 0.69, 0.385, 0.5587], ["Ga", 0.0306, 0.7363, 0.4205], ["O", 0.9112, 0.687, 0.3478], ["Nb", 0.7988, 0.8137, 0.4857], ["Nb", 0.6883, 0.8773, 0.3612], ["O", 0.1981, 0.8624, 0.3837], ["O", 0.9226, 0.1904, 0.4404], ["Nb", 0.9166, 0.6384, 0.6897], ["O", 0.1054, 0.9054, 0.2742], ["H", 0.5221, 0.5578, 0.243], ["H", 0.4031, 0.4215, 0.2122], ["H", 0.8863, 0.0402, 0.2632], ["H", 0.0314, 0.0707, 0.2388], ["H", 0.001, 0.2272, 0.8802], ["H", 0.8576, 0.7338, 0.8165], ["H", 0.5778, 0.8815, 0.9049], ["H", 0.8838, 0.8455, 0.8608]]}, "structure_after_r2scan": {"lattice_angstrom": [[10.97, 0.0, 0.0], [-5.485, 9.5, 0.0], [0.0, 0.0, 23.699]], "sites_fractional": [["W", 0.1581, 0.67, 0.0628], ["S", 0.8234, 0.3363, 0.9972], ["S", 0.8243, 0.3376, 0.13], ["W", 0.3236, 0.0032, 0.0636], ["S", 0.9909, 0.6702, 0.9968], ["S", 0.9927, 0.6695, 0.1288], ["W", 0.1562, 0.1688, 0.0639], ["S", 0.824, 0.8363, 0.997], ["S", 0.8224, 0.8356, 0.1289], ["W", 0.3233, 0.503, 0.0635], ["S", 0.9908, 0.1701, 0.9975], ["S", 0.9896, 0.1703, 0.1296], ["W", 0.4901, 0.8361, 0.0639], ["S", 0.1573, 0.5026, 0.9968], ["S", 0.1571, 0.5037, 0.1296], ["W", 0.4911, 0.3363, 0.0633], ["S", 0.1561, 0.0031, 0.9979], ["S", 0.1562, 0.0021, 0.1302], ["W", 0.6567, 0.6691, 0.063], ["S", 0.3232, 0.3355, 0.9974], ["S", 0.3239, 0.3362, 0.1292], ["W", 0.8236, 0.0029, 0.0634], ["S", 0.489, 0.6686, 0.9976], ["S", 0.4906, 0.6692, 0.1299], ["W", 0.657, 0.1707, 0.064], ["S", 0.3251, 0.8376, 0.9972], ["S", 0.3233, 0.8361, 0.1298], ["W", 0.8243, 0.5034, 0.0633], ["S", 0.4904, 0.1694, 0.9974], ["S", 0.4902, 0.1699, 0.1301], ["W", 0.9901, 0.8359, 0.0636], ["S", 0.6573, 0.5028, 0.9968], ["S", 0.6576, 0.5031, 0.1294], ["W", 0.9904, 0.3371, 0.0635], ["S", 0.6568, 0.0046, 0.9983], ["S", 0.6574, 0.0033, 0.13], ["O", 0.8727, 0.7632, 0.5603], ["O", 0.7246, 0.7958, 0.2988], ["O", 0.1865, 0.6495, 0.7452], ["O", 0.7482, 0.5982, 0.6642], ["O", 0.94, 0.4529, 0.3084], ["O", 0.758, 0.9288, 0.7862], ["Nb", 0.4741, 0.8672, 0.6045], ["O", 0.4627, 0.7634, 0.7944], ["O", 0.8837, 0.893, 0.6773], ["O", 0.1811, 0.1062, 0.3617], ["O", 0.904, 0.9931, 0.3672], ["O", 0.1012, 0.962, 0.8022], ["Nb", 0.8799, 0.1245, 0.7806], ["O", 0.0249, 0.1108, 0.7417], ["O", 0.5571, 0.534, 0.5992], ["O", 0.9381, 0.7449, 0.7509], ["O", 0.946, 0.845, 0.4474], ["O", 0.6807, 0.6034, 0.5022], ["O", 0.4632, 0.0273, 0.5755], ["O", 0.7945, 0.0994, 0.6952], ["Nb", 0.4703, 0.4291, 0.7891], ["O", 0.737, 0.1867, 0.7901], ["O", 0.5997, 0.6352, 0.7489], ["O", 0.6565, 0.1523, 0.495], ["Nb", 0.084, 0.475, 0.3735], ["O", 0.0774, 0.301, 0.3467], ["Nb", 0.5442, 0.2011, 0.5401], ["O", 0.0807, 0.4012, 0.6644], ["O", 0.4091, 0.4939, 0.4803], ["Nb", 0.0958, 0.7823, 0.5719], ["Nb", 0.8995, 0.7899, 0.2855], ["O", 0.5061, 0.0018, 0.4133], ["Ga", 0.3609, 0.8148, 0.7487], ["O", 0.4346, 0.8737, 0.6787], ["Nb", 0.8052, 0.4653, 0.3475], ["Nb", 0.2692, 0.0259, 0.3169], ["O", 0.259, 0.7846, 0.5876], ["Nb", 0.6134, 0.7556, 0.8212], ["Nb", 0.494, 0.3398, 0.3128], ["Nb", 0.7081, 0.3048, 0.743], ["Nb", 0.0716, 0.3243, 0.5943], ["O", 0.1474, 0.1627, 0.4685], ["O", 0.3247, 0.7382, 0.4553], ["O", 0.6428, 0.3997, 0.7844], ["Nb", 0.2491, 0.1679, 0.5324], ["O", 0.7109, 0.9206, 0.4508], ["Nb", 0.0563, 0.1556, 0.3948], ["O", 0.9647, 0.5402, 0.4104], ["O", 0.6649, 0.4348, 0.4168], ["Nb", 0.5577, 0.5166, 0.4285], ["O", 0.617, 0.7972, 0.6457], ["O", 0.6271, 0.8363, 0.8927], ["O", 0.6443, 0.2853, 0.2988], ["O", 0.6734, 0.0041, 0.5856], ["O", 0.409, 0.226, 0.5935], ["O", 0.2931, 0.9971, 0.8958], ["Nb", 0.5345, 0.605, 0.6715], ["O", 0.0802, 0.8217, 0.6621], ["O", 0.4282, 0.4222, 0.3683], ["Nb", 0.7964, 0.1002, 0.5019], ["O", 0.5697, 0.2131, 0.6897], ["O", 0.9396, 0.9952, 0.2458], ["O", 0.3561, 0.5715, 0.6782], ["O", 0.4009, 0.9587, 0.3132], ["O", 0.1566, 0.9857, 0.5587], ["O", 0.855, 0.9736, 0.5369], ["O", 0.3025, 0.4436, 0.7776], ["O", 0.352, 0.1865, 0.2666], ["O", 0.372, 0.9674, 0.7819], ["O", 0.4573, 0.3937, 0.7039], ["O", 0.4463, 0.1848, 0.365], ["O", 0.2427, 0.0856, 0.7001], ["O", 0.8802, 0.4538, 0.7134], ["Nb", 0.7397, 0.569, 0.5794], ["O", 0.6942, 0.0358, 0.3266], ["O", 0.9987, 0.1355, 0.6201], ["O", 0.2301, 0.31, 0.57], ["O", 0.9068, 0.2591, 0.5518], ["O", 0.8594, 0.6836, 0.2282], ["Nb", 0.173, 0.4735, 0.7362], ["O", 0.0765, 0.7324, 0.4975], ["Nb", 0.29, 0.0451, 0.8268], ["O", 0.4509, 0.7227, 0.5511], ["O", 0.8154, 0.755, 0.8466], ["O", 0.3776, 0.2484, 0.821], ["Ga", 0.41, 0.2231, 0.6706], ["O", 0.6722, 0.513, 0.3086], ["O", 0.2213, 0.6386, 0.3455], ["Nb", 0.8114, 0.9949, 0.64], ["O", 0.7651, 0.2809, 0.3888], ["O", 0.4458, 0.4577, 0.25], ["Nb", 0.3583, 0.8279, 0.385], ["O", 0.1657, 0.5067, 0.5528], ["Nb", 0.0586, 0.9593, 0.722], ["O", 0.4925, 0.7734, 0.3589], ["O", 0.5328, 0.5588, 0.8485], ["O", 0.6732, 0.7038, 0.4089], ["O", 0.9409, 0.5991, 0.604], ["O", 0.934, 0.1313, 0.8575], ["Nb", 0.6097, 0.1385, 0.3554], ["O", 0.4168, 0.2063, 0.4884], ["Nb", 0.3092, 0.5861, 0.5014], ["O", 0.0193, 0.3416, 0.7752], ["O", 0.1689, 0.4687, 0.4398], ["O", 0.6945, 0.3816, 0.562], ["Ga", 0.0292, 0.7381, 0.4213], ["O", 0.9093, 0.6873, 0.3508], ["Nb", 0.7957, 0.8093, 0.4884], ["Nb", 0.6893, 0.8754, 0.3614], ["O", 0.1995, 0.8656, 0.3862], ["O", 0.9232, 0.1842, 0.4445], ["Nb", 0.9277, 0.6399, 0.6894], ["O", 0.1062, 0.9034, 0.2777], ["H", 0.5169, 0.5547, 0.2432], ["H", 0.3971, 0.4138, 0.2148], ["H", 0.8834, 0.0377, 0.2552], ["H", 0.0338, 0.0688, 0.2366], ["H", 0.9957, 0.2134, 0.8792], ["H", 0.8626, 0.7405, 0.8139], ["H", 0.6016, 0.9032, 0.9068], ["H", 0.8845, 0.8471, 0.8606]]}, "definitions": "The barrier for holes is the channel's valence edge less the insulator's, and that for electrons is the insulator's conduction edge less the channel's. By our own rule, the glass's valence edge passes over one filled level for every 20 anions, which in oxides usually puts it 0.2 to 0.7 eV under the highest, and with nitrogen can put it further. Its conduction edge passes over up to as many empty levels that are spread over fewer than ten atoms.", "run_times": ["r²SCAN and HSE06 on the channel in our DFT code, 2 runs (3 to 12 atoms): 22 to 28 s each on 16 vCPUs (AMD EPYC, Intel Xeon).", "melt, quench and vibrations of the glass with PET-MAD, 6 runs (102 atoms): 2,081 to 2,597 s each on 4 vCPUs (AMD EPYC).", "r²SCAN relaxation of the glass in our DFT code, 6 runs (102 atoms): 242 to 1,016 s each on 16 vCPUs (AMD EPYC, Intel Xeon).", "levels of the glass in our DFT code, once with HSE06 and twice with dielectric-dependent PBE0, 6 runs (102 atoms): 358 to 429 s each on 16 vCPUs (AMD EPYC).", "melt and quench of the film with PET-MAD, 16 runs (121 atoms): 772 to 2,103 s each on 4 vCPUs (AMD EPYC, Intel Xeon).", "relaxation of the sheet on the film with PET-MAD and D3, 16 runs (157 atoms): 383 to 589 s each on 4 vCPUs (AMD EPYC, Intel Xeon).", "r²SCAN+rVV10 relaxation of the stack in our DFT code, 16 runs (157 atoms): 59 to 190 s each on 16 vCPUs (AMD EPYC, Intel Xeon)."]}